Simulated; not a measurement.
{"formula": "RbLiZnSe2", "space_group": "I-4m2", "property": "band gap", "method": {"name": "HSE06, without phonons or spin–orbit coupling, but for the values that name the coupling", "program": "dft", "known_error": "In our tests on 150 semiconductors to which it gave 1 to 4 eV, HSE06 missed the measured gap by 0.3 eV on average, and was up to about 1 eV too narrow in ionic ones."}, "notes": ["The change that spin–orbit coupling makes to the gap is from HSE06 made self-consistent with it.", "In our tests on 16 gaps under 4 eV, HSE06 with the coupling was 0.2 eV narrower than measured on average, and it can be 1 eV narrower in an ionic crystal."], "structure": {"cell": {"a": 4.15, "c": 14.156}, "sites": [["Rb", "2a", 0, 0, 0], ["Li", "2c", 0, 0.5, 0.25], ["Zn", "2d", 0, 0.5, 0.75], ["Se", "4e", 0, 0, 0.3508]], "relaxed_in": "r²SCAN", "starting_structure": "a calculated one from the Open Quantum Materials Database"}, "values": {"band_gap_eV": 2.92, "gap_type": "direct", "valence_top_at": "Γ", "conduction_bottom_at": "Γ", "least_direct_gap_eV": 2.92, "band_gap_with_spin_orbit_eV": 2.78, "least_direct_gap_with_spin_orbit_eV": 2.78}, "ground_state": {"method": "r²SCAN", "program": "dft", "energy_above_hull_meV_per_atom": 0, "band_gap_eV": 2.46, "magnetic_order": "none"}, "run_times": {"this_property": ["HSE06 single point (5 atoms, 72 k-points): 7 s on 16 vCPUs (Intel Xeon).", "r²SCAN+SOC single point with band energies (5 atoms, 75 k-points, with a search for the band edges over many further k-points): 9 s on 16 vCPUs (Intel Xeon).", "HSE06+SOC single point (5 atoms, 72 k-points): 61 s on 16 vCPUs (Intel Xeon).", "Together these used 21 vCPU-minutes."]}}